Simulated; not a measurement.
{"formula": "Pb2AcPaS6", "space_group": "R3", "property": "effective masses", "method": {"name": "r²SCAN+rVV10 without spin–orbit coupling or phonons, as the bare bands' conductivity masses, averaged over each edge's carriers at 300 K", "program": "The DFT code and BoltzTraP2 26.3.1"}, "notes": ["A carrier's mass is the harmonic mean over directions.", "The distance to the next band is the least at one k-point, among the states within 0.1 eV of the edge.", "A density-of-states mass gives the effective density of states at 300 K, and can lie under the conductivity mass where a band isn't parabolic.", "Values are capped at 50 mₑ. A heavier mass is only rough, and the interpolation's noise can make it far too light.", "In reality an actinide's 5f bands are much changed by spin–orbit coupling and by correlation, which are left out, so the figures for any edge that is made of them are only a rough guide.", "Coordinates of k are in the reciprocal axes of the conventional cell.", "The remaining notes are on the crystal's structure and ground state.", "Few compounds of Pa have been made, so a missing competing phase is likelier than usual.", "Without spin–orbit coupling, the gap in r²SCAN+rVV10 of a compound of Pb, Bi or Po can be far wider than the real one, as it is in PbTe and Bi₂Te₃.", "With spin–orbit coupling a gap in r²SCAN+rVV10 is usually too narrow, so it needn't be nearer the real one than the gap without."], "caution": "Some of these results are doubtful; see the notes after them.", "structure": {"cell": {"a": 7.332, "c": 18.65}, "sites": [["Pb", "3a", 0, 0, 0], ["Pb", "3a", 0, 0, 0.4929], ["Ac", "3a", 0, 0, 0.2084], ["Pa", "3a", 0, 0, 0.6996], ["S", "9b", 0.0011, 0.382, 0.4373], ["S", "9b", 0.0555, 0.6697, 0.2746]], "relaxed_in": "r²SCAN+rVV10", "starting_structure": "a calculated one from the Alexandria database"}, "values": {"electron_mass_mₑ": "over 50", "electron_masses_by_direction_mₑ": {"in the ab plane": "over 50", "along c": "over 50"}, "electron_density_of_states_mass_mₑ": 28, "effective_density_of_conduction_states_at_300_K_per_cm3": 3.7e+21, "conduction_bottom_at": "near k = (0.36, −0.04, 1.49)", "distance_to_the_next_conduction_band_eV": 0.13, "hole_mass_mₑ": 1.6, "hole_masses_by_direction_mₑ": {"in the ab plane": 1.2, "along c": 3.1}, "hole_density_of_states_mass_mₑ": 1.5, "effective_density_of_valence_states_at_300_K_per_cm3": 4.8e+19, "valence_top_at": "Γ", "distance_to_the_next_valence_band_eV": 0.05}, "ground_state": {"method": "r²SCAN+rVV10", "program": "dft", "energy_above_hull_meV_per_atom": 62, "magnetic_order": "none"}, "notes_on_the_results": {"notes": ["Electrons, whose edge lies at a point near k = (0.36, −0.04, 1.49): 83 mₑ in the ab plane and 52 along c, with a harmonic mean of 69. Their density-of-states mass, with all bands and valleys, is 27.9 mₑ. At the edge's own wavevector, the next band lies 0.19 eV higher. Among the states within 0.1 eV of the edge, that vertical distance falls to about 0.13 eV.", "HSE06 puts the conduction bottom at zone-boundary point k = (0.5, 0, 0.5), so the electrons' masses may differ from these."], "on_the_method": {"known_error": "We have no test on bands as narrow as its electrons', whose masses depend strongly on the functional, and whose real carriers often hop as small polarons."}}, "run_times": {"this_property": ["r²SCAN+rVV10 single point with band energies, 2 runs (10 atoms, 50 k-points): 67 s (bands at 1 k-point) and 90 s (bands at 40 k-points) on 4 vCPUs (Intel Xeon).", "r²SCAN+rVV10 single point with band energies, 4 runs (10 atoms, 50 k-points): from 22 s (bands at 102 k-points) to 29 s (bands at 320 k-points) on 16 vCPUs, summing to 98 s.", "BoltzTraP2, band interpolation and Boltzmann transport (10 atoms, 7 bands, 339 irreducible k-points): 6 s on 4 vCPUs (AMD EPYC).", "Together these used 37 vCPU-minutes."]}}